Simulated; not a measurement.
{"formula": "Cs6AuH5", "space_group": "C2/m", "property": "spin–orbit splittings at the band edges", "method": {"name": "r²SCAN with spin–orbit coupling", "program": "dft", "known_error": "In our tests on 11 semiconductors with no atom heavier than tellurium, r²SCAN's split-off energies were typically 5% under the measured ones (in Carrier and Wei, arXiv:cond-mat/0403409), while its gaps are usually too narrow, and its spin splittings have had only one test against measurement (Sakano et al., arXiv:1205.3005)."}, "notes": ["The bands, and so the gap, were made self-consistent with spin–orbit coupling, with no atom moved.", "The crystal has an inversion, which with time reversal keeps every level twofold, so no band's spins are split.", "The remaining notes are on the crystal's structure and ground state.", "The gap in r²SCAN+rVV10 is typically 20 to 30% too narrow, by our tests."], "structure": {"cell": {"a": 7.932, "b": 13.709, "c": 7.894, "beta": 109.65}, "sites": [["Cs", "4i", 0.267, 0, 0.7304], ["Cs", "8j", 0.2308, 0.3199, 0.7411], ["Au", "2a", 0, 0, 0], ["H", "2d", 0, 0.5, 0.5], ["H", "4g", 0, 0.3316, 0], ["H", "4h", 0, 0.1622, 0.5]], "relaxed_in": "r²SCAN+rVV10", "starting_structure": "a calculated one from the Alexandria database"}, "values": {"r²SCAN_gap_without_the_coupling_eV": 2.36, "r²SCAN_gap_with_the_coupling_eV": 2.31, "valence_top_at": "Γ", "conduction_bottom_at": "Γ", "valence_spin_splitting_meV": 0, "valence_spin_splitting_coefficient_α_eV_Å": 0, "conduction_spin_splitting_meV": 0, "conduction_spin_splitting_coefficient_α_eV_Å": 0}, "ground_state": {"method": "r²SCAN+rVV10", "program": "dft", "energy_above_hull_meV_per_atom": 37, "magnetic_order": "none"}, "notes_on_the_results": {"notes": ["Without the coupling, neither edge is a threefold level that lies clear of the other bands, so no split-off energy is given."]}, "run_times": {"this_property": ["r²SCAN single point, 2 runs (12 atoms): 13 s (3×3×3 k-mesh) and 32 s (96 k-points) on 4 vCPUs (Intel Xeon).", "r²SCAN single point with band energies, 2 runs (12 atoms, 3×3×3 k-mesh): 7 s (bands at 44 k-points) and 9 s (bands at 80 k-points) on 16 vCPUs (Intel Xeon).", "r²SCAN single point with band energies (12 atoms, 3×3×3 k-mesh, bands at 15 k-points): 18 s on 4 vCPUs (Intel Xeon).", "r²SCAN+SOC single point with band energies (12 atoms, 3×3×3 k-mesh, with a search for the band edges over many further k-points): 13 s on 16 vCPUs (Intel Xeon).", "Together these used 12 vCPU-minutes."]}}